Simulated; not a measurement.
{"property": "binding of a point defect to a dislocation", "host": "AlAs", "host_structure": "zinc-blende", "dislocation": "perfect 60° dislocation", "burgers_vector": "1/2⟨110⟩, 4.02 Å long", "line": "⟨110⟩", "glide_plane": "{111}", "core": "Al core", "form": "glide set, with a 5/7 ring and a single period (rings as seen along the line)", "defect": "N in place of As", "series": ["Substitutes for As, and its vacancy, at the perfect 60° dislocation (Al core) in AlAs, by defect", "N in place of As at the dislocations of AlAs, by dislocation"], "definition": "The defect's energy in the perfect crystal less that at its best place found at the core, each over the same cell without it, so that a positive value means attraction. The defect is defined by the atoms added and removed, and may take any shape. The main value has the Fermi level at the middle of each method's own gap, and on each side the charge that HSE06 makes stable there, among those found. The cores' own bands keep their filling.", "cell": "A periodic cell of 576 atoms, 16.1 Å long along the line, has two straight dislocations of opposite sign. Each lies 20 Å from the nearest other, and the cell was strained to cancel its mean stress, except along the line. They were begun undissociated, and the cell is too small for widely split partials. The two cores are chemically unlike, and can carry opposite charges, which shifts each one's electrostatic potential. One dislocation takes the defect.", "method": "Plane-wave PAW DFT in our DFT code, at 0 K, with no vibrations or spin–orbit coupling. Every run has a cutoff of 330 eV (the middle of its fade, and below the program's default for many elements), with our DFT code's larger frozen core for As, and Gaussian smearing of 0.01 eV. r²SCAN relaxed the structures, at its own lattice. The values in HSE06 and a dielectric-dependent r²SCAN hybrid (12.1% exact exchange, which is 1/ε∞ in r²SCAN) are single points on those. Each supercell's energy follows our DFT code's search for lower electronic states, magnetic ones included. The reference is a perfect supercell of 576 atoms with the same length along the line. Forces are under 0.02 eV/Å, at the k-point (¼, ¼, ¼). Charged cells have Kumagai and Oba's correction, with r²SCAN's static permittivity (a mean of 10.3), and the two cells are aligned by the potential at the atoms farthest from the cores. A charge counts only where our own test finds its carriers bound to the defect, and not spread through the cell or along a core. A carrier that only a hybrid's own relaxation would trap is missed.", "search": "At the core the learned potential PET-MAD made 57 relaxations, from unlike sites and from random leaps. At each charge of the main search another learned potential relaxed 37 starts. DFT relaxed 20 structures: the lowest of those and some sites picked for their strain or bonding, and at other charges its own lowest and some with a bond opened. The perfect crystal was searched likewise, with 4 in DFT.", "known_errors": "This kind of calculation missed its small check against measurements. In Si, r²SCAN binds neutral O 44% and neutral B 90% more strongly than measured, and neutral Au 53% more weakly, though measurements average over sites. A weaker check of sites, mostly against images of nitride alloys, passed with 9 of 10: in eight cases in GaN, AlN and diamond (four from one experiment) r²SCAN puts the solute on the observed side of the core, as its size alone would, and in GaN it picks the dislocation that gathers more Al, but not the one that gathers more Mg. Binding energies in other hosts, and the charge levels, are unchecked. In 15 repeats, a cell with 1.8 times the atoms changed r²SCAN's binding by 0.025 eV (3%) on average, and by up to 0.08 eV (20%) for a charged dopant in GaAs. In 5, a longer line changed it by 0.016 eV (1%) on average. In 29 random cases, two searches from different seeds, one twice as wide and neither with exchanges of atoms, gave main values within 0.05 eV in 25. For a vacancy and an interstitial in SiC they differed by 0.6 and 0.7 eV (19 and 66%). In 6 cases the energy at some charge differed by over 0.1 eV, so the other charges and the levels are less sure. On 67 bindings in 14 semiconductors, r²SCAN in VASP differed by 0.024 eV (2%) on average, and at most by 0.18 eV (43%), for Cu in InP. That leaves out five in which VASP ended in another spin state, and those in which it gave no value. In 58 tests of r²SCAN, PBEsol and RPBE on small cells, these settings gave forces within 0.5% of those at 600 eV with the default cores.", "charge": {"at_the_core": 0, "in_the_perfect_crystal": 0}, "binding_energy_eV": {"r²SCAN": 1.19, "HSE06": 1.18, "dielectric-dependent r²SCAN hybrid": 1.21}, "agreement": "All find attraction. They span 0.03 eV, or 3% of their mean size.", "by_charge": {"+2": {"r²SCAN at the core": "leaves holes in a band", "r²SCAN in the perfect crystal": "leaves holes in a band"}, "0": {"r²SCAN at the core": "4 Al at 1.95–1.98 Å, 0.0 μB", "r²SCAN in the perfect crystal": "4 Al at 2.02–2.03 Å, 0.0 μB", "binding_eV": {"r²SCAN": 1.19, "HSE06": 1.18}}, "−1": {"r²SCAN at the core": "4 Al at 1.94–1.99 Å, 1.0 μB", "r²SCAN in the perfect crystal": "not calculated"}, "−2": {"r²SCAN at the core": "4 Al at 1.91–1.99 Å, 0.0 μB, but not stable while the clean core is neutral, so the core itself may hold these carriers", "r²SCAN in the perfect crystal": "leaves electrons in a band"}}, "charge_levels": {"about": "Transitions between the charges that count, in eV above the perfect crystal's valence edge, so with no shallow, hydrogen-like ones. HSE06 has only the charges that r²SCAN makes stable, or nearly so, in or near its gap, at the core or in the crystal. The core's are given only within the window in which the clean core stays neutral, as judged by the clean array's bands and by opening or forming a bond to trap two carriers, with like trials of one.", "r²SCAN": {"crystal's_gap": 1.81, "in_the_perfect_crystal": "none found", "window": [0.4, 1.21], "at_the_core": {"0/−1": 0.9}, "binding_eV_with_the_Fermi_level_at_the_window's_ends": [1.19, 1.5]}, "HSE06": {"crystal's_gap": 2.09, "in_the_perfect_crystal": "none found", "window": [0.43, 1.48], "at_the_core": {"0/−1": 1.15}, "binding_eV_with_the_Fermi_level_at_the_window's_ends": [1.18, 1.51]}}, "by_place": {"about": "r²SCAN's binding at each unlike place that it relaxed, with the charge 0 there and in the perfect crystal.", "columns": ["x from the core's middle (Å)", "y", "the clean site's volume (% over the crystal's)", "nearest atoms", "binding (eV)"], "rows": [[-0.5, 3.4, -5.9, "4 Al at 1.95–1.98 Å", 1.19], [2.8, 3.2, -4.7, "4 Al at 1.96–2.00 Å", 0.92], [-0.5, 3.5, -5.9, "4 Al at 1.90–2.01 Å", 0.64], [-2.2, -0.2, 1.4, "4 Al at 1.91–2.10 Å", 0.07], [-9.7, 9.5, 0.0, "4 Al at 2.01–2.03 Å", 0.0, "between the dislocations"], [-0.8, -3.7, 15.1, "3 Al at 1.86–1.89 Å", -0.84]]}, "structures_in_r²SCAN": {"about": "Of the main states. Atoms are given in Å from the guest, with z along the line, and at the core y normal to {111}. The crystal's nearest neighbours are 2.46 Å apart. A Löwdin charge depends on its basis, and suits only a comparison of the two places.", "clean_core": {"period_ang": 4.02, "in_8.03_ang_of_line": {"rings_of_3_4_5_or_7_atoms": {"5": 2, "7": 6}, "atoms_without_their_four_usual_neighbours": {"Al bonded to 1 Al and 2 As": 2, "Al bonded to 1 Al and 3 As": 2}}, "shortest_and_longest_bonds_ang": {"Al–As": [2.38, 2.64], "Al–Al": [2.53, 2.53]}, "least_and_greatest_bond_angle_deg": [92, 141]}, "at_the_core": {"ang_from_the_core's_middle": 3.4, "side": "the extra half-plane's (compressed)", "clean_site's_Voronoi_volume_percent_over_the_crystal's": -5.9, "clean_site's_neighbours": {"Al": 4}, "electron's_potential_energy_at_the_clean_site_over_the_far_atoms'_eV": -0.11, "nearest_atoms": "4 Al at 1.95–1.98 Å", "ang_off_its_site": 0.19, "host_atoms_that_moved_over_0.3_bonds": 0, "Lowdin_charge_e": -0.97, "moment_added_to_the_cell_muB": 0.0, "atoms": ["N 0.00 0.00 0.00", "Al 0.34 -1.90 0.29", "Al -0.93 0.55 -1.63", "Al 1.86 0.65 -0.13", "Al -0.96 0.57 1.63", "As 3.20 -0.13 1.73", "As -3.18 -0.35 -1.75", "As -1.16 2.97 1.95", "As 2.17 3.04 -0.15", "As -1.16 2.96 -1.97", "As 3.16 -0.17 -2.11", "As -0.01 -0.17 3.80", "As -1.54 -3.47 0.46", "As -3.19 -0.32 2.13", "Al 2.61 -2.47 1.39", "As -0.03 -0.14 -3.93", "Al 0.27 -2.37 -3.13", "Al -2.88 -2.79 -1.54", "Al 2.69 -2.54 -2.30"]}, "in_the_perfect_crystal": {"nearest_atoms": "4 Al at 2.02–2.03 Å", "ang_off_its_site": 0.0, "host_atoms_that_moved_over_0.3_bonds": 0, "Lowdin_charge_e": -0.94, "moment_added_to_the_cell_muB": 0.0, "relaxation_volume_from_the_cell's_pressure_ang3": -34.7, "atoms": ["N 0.00 0.00 0.00", "Al 0.00 -2.02 0.00", "Al 1.91 0.67 0.00", "Al -0.95 0.67 1.66", "Al -0.95 0.67 -1.66", "As 3.36 0.00 -1.94", "As 1.11 -3.17 -1.94", "As -1.12 3.16 -1.95", "As 3.36 0.00 1.94", "As 1.11 -3.17 1.94", "As -1.12 3.16 1.95", "As -3.35 0.00 -1.95", "As -3.35 0.00 1.95", "As 2.24 3.16 0.00", "As -2.23 -3.17 0.00", "As -0.01 0.00 -3.90", "As -0.01 0.00 3.90"]}}, "run_times": ["r²SCAN relaxation of the host alone in the dipole's cell, with a search for lower electronic states, in our DFT code (576 atoms): 31 s on one H100.", "a search of a defect's sites and shapes, with the learned potential PET-MAD, 2 runs (576 atoms): 188 to 436 s each on 16 vCPUs (AMD EPYC, AMD EPYC 9755).", "r²SCAN relaxation of the defect in the dipole's cell, with a search for lower electronic states, in our DFT code, 20 runs (576 atoms): 29 to 276 s each on one H100.", "relaxations with a learned potential, and not DFT, 7 runs (576 atoms): 4 to 11 s each on one shared H100.", "r²SCAN relaxation of the host after the guest has left, in the dipole's cell, with a search for lower electronic states, in our DFT code, 5 runs (576 atoms): 33 to 43 s each on one H100.", "HSE06 single point of the defect in the dipole's cell, with a search for lower electronic states, in our DFT code, 3 runs (576 atoms): 53 to 60 s each on one H100.", "HSE06 single point of the host alone in the dipole's cell, with a search for lower electronic states, in our DFT code (576 atoms): 49 s on one H100.", "r²SCAN relaxation of carriers that the clean core traps, in the dipole's cell, with a search for lower electronic states, in our DFT code, 6 runs (576 atoms): 59 to 169 s each on one H100.", "HSE06 single point of carriers that the clean core traps, in the dipole's cell, with a search for lower electronic states, in our DFT code, 3 runs (576 atoms): 52 to 53 s each on one H100.", "dielectric-dependent r²SCAN hybrid single point of the defect in the dipole's cell, with a search for lower electronic states, in our DFT code (576 atoms): 84 s on one H100.", "dielectric-dependent r²SCAN hybrid single point of the host alone in the dipole's cell, with a search for lower electronic states, in our DFT code (576 atoms): 70 s on one H100.", "r²SCAN relaxation of the host alone in the perfect supercell, with a search for lower electronic states, in our DFT code (576 atoms): 24 s on one H100.", "r²SCAN relaxation of the defect in the perfect supercell, with a search for lower electronic states, in our DFT code, 4 runs (576 atoms): 28 to 41 s each on one H100.", "HSE06 single point of the defect in the perfect supercell, with a search for lower electronic states, in our DFT code (576 atoms): 51 s on one H100.", "HSE06 single point of the host alone in the perfect supercell, with a search for lower electronic states, in our DFT code (576 atoms): 50 s on one H100.", "dielectric-dependent r²SCAN hybrid single point of the defect in the perfect supercell, with a search for lower electronic states, in our DFT code (576 atoms): 73 s on one H100.", "dielectric-dependent r²SCAN hybrid single point of the host alone in the perfect supercell, with a search for lower electronic states, in our DFT code (576 atoms): 72 s on one H100."]}